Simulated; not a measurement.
{"formula": "Rb2PtTe2", "space_group": "Immm", "property": "band gap under pressure", "method": {"name": "r²SCAN+rVV10, from cells of slightly less and more volume with the shape and atoms relaxed, at 0 K", "program": "dft", "known_error": "In our tests of r²SCAN on nine mostly stiff crystals without moments, the gap's dE/d ln V was on average 1.0 eV from the measured one and its dE/dP 7 meV per GPa, though a soft crystal's error per GPa can be many times that."}, "notes": ["The slopes leave out spin–orbit coupling, which can change them.", "The remaining notes are on the crystal's structure and ground state.", "Without spin–orbit coupling, a narrow gap in r²SCAN+rVV10 of a compound of Sb, Te, Hg or Tl can be too wide as well as too narrow."], "caution": "Some of these results are doubtful; see the notes after them.", "values": {"gap_slope_with_pressure_meV_per_GPa": 24.1, "gap_slope_with_log_volume_eV": -0.62, "least_direct_gap_slope_with_log_volume_eV": -1.05, "hydrostatic_bulk_modulus_GPa": 25.9}, "structure": {"cell": {"a": 3.998, "b": 8.076, "c": 10.631}, "sites": [["Rb", "4i", 0, 0, 0.2976], ["Pt", "2b", 0, 0.5, 0.5], ["Te", "4g", 0, 0.216, 0]], "relaxed_in": "r²SCAN+rVV10", "starting_structure": "a calculated one from the Materials Project"}, "ground_state": {"method": "r²SCAN+rVV10", "program": "dft", "energy_above_hull_meV_per_atom": 0, "band_gap_eV": 1.16, "band_gap_with_spin_orbit_eV": 1.12, "magnetic_order": "none"}, "notes_on_the_results": {"notes": ["With 2% less and more volume (steps of 0.02 in ln V), and the shape and atoms relaxed, the pressure changes by +0.55 and −0.49 GPa, which is a bulk modulus of 25.9 GPa. Each 1% of volume changes a by 0.15%, b by 0.45% and c by 0.40%.", "The r²SCAN+rVV10 gap changes by +10 meV when squeezed and by −15 meV when stretched, so dE/d ln V is −0.62 eV and dE/dP is 24.1 meV per GPa.", "The least direct gap changes by +21 meV when squeezed and by −20 meV when stretched, so its dE/d ln V is −1.05 eV and its dE/dP is 40.4 meV per GPa.", "A slope of under 1 eV in the volume is within the method's error, so even its sign is unsure."]}, "run_times": {"this_property": ["r²SCAN+rVV10 relaxation in a fixed cell, 8 runs (5 atoms, 288 k-points): from 4 s (1 step) to 14 s (4 steps) on 16 vCPUs (AMD EPYC), summing to 65 s.", "r²SCAN+rVV10 single point with band energies, 3 runs (5 atoms, 72 k-points, bands at 63 k-points): 10 to 12 s each on 4 vCPUs (AMD EPYC), summing to 32 s.", "Together these used 19 vCPU-minutes."]}}